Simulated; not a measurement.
{"formula": "RbNbBr6", "space_group": "F-43m", "property": "spin–orbit splittings at the band edges", "method": {"name": "r²SCAN with spin–orbit coupling", "program": "dft", "known_error": "In our tests on 11 semiconductors with no atom heavier than tellurium, r²SCAN's split-off energies were typically 5% under the measured ones (in Carrier and Wei, arXiv:cond-mat/0403409), while its gaps are usually too narrow, and its spin splittings have had only one test against measurement (Sakano et al., arXiv:1205.3005)."}, "notes": ["The bands, and so the gap, were made self-consistent with spin–orbit coupling, with no atom moved.", "The remaining notes are on the crystal's structure and ground state.", "The gap of a halide in r²SCAN+rVV10 is typically 25 to 35% too narrow, by our tests."], "caution": "The crystal's structure or ground state is in some doubt; see the notes after the results.", "structure": {"cell": {"a": 10.413}, "sites": [["Rb", "4a", 0, 0, 0], ["Nb", "4c", 0.25, 0.25, 0.25], ["Br", "24g", 0.0073, 0.25, 0.25]], "relaxed_in": "r²SCAN+rVV10", "starting_structure": "a calculated one, made by putting other elements into a structure from the Materials Project or the Crystallography Open Database and relaxing it with the learned potential PET-OMat"}, "values": {"r²SCAN_gap_without_the_coupling_eV": 1.54, "r²SCAN_gap_with_the_coupling_eV": 1.45, "valence_top_at": "Γ", "conduction_bottom_at": "Γ", "valence_split_off_energy_eV": 0.27, "valence_spin_splitting_meV": 0, "conduction_spin_splitting_meV": 0}, "ground_state": {"method": "r²SCAN+rVV10", "program": "dft", "energy_above_hull_meV_per_atom": 30, "magnetic_order": "none"}, "notes_on_the_results": {"notes": ["Without the coupling, the valence edge at Γ is a threefold level. With it, the edge there is fourfold, counting spins, and a twofold level lies 266 meV lower, which is the split-off energy.", "Without the coupling, the conduction edge isn't a threefold level that lies clear of the other bands, so it gets no split-off energy.", "Spins at the valence edge: the band's two branches lie within 1 meV of each other. At Γ the level is fourfold, or nearly, so no one linear coefficient describes it.", "Spins at the conduction edge: the band's two branches lie within 1 meV of each other. At Γ the level is fourfold, or nearly, so no one linear coefficient describes it.", "The remaining notes are on the crystal's structure and ground state.", "The crystal lies 30 meV per atom above another structure of this formula, one built by analogy with a form of RbNbCl₆, in space group C2/c."]}, "run_times": {"this_property": ["r²SCAN single point, 2 runs (8 atoms): 4 s (3×3×3 k-mesh) and 6 s (5×5×5 k-mesh) on 4 vCPUs (AMD EPYC).", "r²SCAN single point with band energies, 2 runs (8 atoms, 3×3×3 k-mesh): 5 s (bands at 6 k-points) and 8 s (bands at 21 k-points) on 4 vCPUs (AMD EPYC).", "r²SCAN+SOC single point with band energies (8 atoms, 3×3×3 k-mesh, with a search for the band edges over many further k-points): 13 s on 16 vCPUs (Intel Xeon).", "Together these used 5.0 vCPU-minutes."]}}